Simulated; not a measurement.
{"series": "A molecule breaks one of a surface atom's bonds (the etchant: MeOH; the proton's relay: none; the surface: α-quartz SiO₂(0001) with 9.7 geminal silanols per nm²; the site: 1; the atom's end groups at first: F₂; the kind of bond: one to the solid; the earlier steps' gas: HF)", "what_changes": "the number of earlier steps on that atom", "about": "These values are gathered from the members' own records, and the series may have further members that aren't given here. A pair of members is compared in the methods that have both. The methods disagree on it if two put it in opposite orders, each by more than any stated margin, and it's otherwise too close to tell if one is within that margin. Signs are counted likewise. A percentage is null where the mean size is within the margin. Agreement between methods doesn't show that they're right.", "quantities": [{"quantity": "the barrier from the lowest earlier minimum on the surface to the saddle, in eV", "methods_and_checks": ["Plane-wave PAW DFT on slabs in VASP 6.6.1, with no zero-point terms. A learned potential proposed the structures, r²SCAN+rVV10 converged them, and any other method is a single point on those. Where 17 saddles from the same search were set against experiments, mostly for small molecules on silicon and metals, r²SCAN+rVV10's energy from the gas was off by 0.38 eV on average (70% of their mean size), and too low in 16. Against seven measured activation energies of eliminations from silanes, halodisilanes and germanes in the gas, r²SCAN+rVV10 with zero-point terms was off by 0.18 eV on average (8%), and missed our mark on the changes between like reactions (0.28 eV off, or about 100% of their mean size). On those molecules ωB97M-V (7%) and CCSD(T) (5%) met our marks. The highest step of one atom's removal didn't predict the measured activation energies of eight whole etches of Si and SiO₂, and missed our mark. Three of those, all by halogens or their atoms, had a stage for which no path to a stable product was found, and the other five were off by 0.8 eV on average (about 80%). These checks, and any counts of repeated searches, are from calculations in our DFT code, another code. The quickest 26 of 28 steps that were searched afresh in both codes had the same sort of outcome, though in one a search found only a part of the path. Their r²SCAN+rVV10 barriers and other energies differed by a mean 0.018 eV (under 2%), and by at most 0.05 eV but for two reaction energies (0.13 and 0.28 eV), whose searches probably found different products. The other 2 weren't compared. RPBE has no dispersion term, so can put a state that dispersion binds, as it does a large adsorbed molecule, far too high. The methods' agreement is therefore also counted without it. A value “on a cluster” is a hybrid's on the slab, corrected to the named method on a cluster that is cut from it, and so isn't independent of that hybrid's."], "members": [{"member": "0, (*O)₂SiF₂, bond to *O (a back bond)", "note": "Its own record lists a doubt.", "r²SCAN+rVV10": 1.27, "CCSD(T) on a cluster": 1.5, "HSE06-D3(BJ)": 1.38, "rev-vdW-DF2": 1.23, "RPBE": 1.65, "ωB97M-V on a cluster": 1.39}, {"member": "1, (*O)SiF₃, bond to *O (a back bond)", "r²SCAN+rVV10": 1.23, "CCSD(T) on a cluster": 1.35, "HSE06-D3(BJ)": 1.24, "rev-vdW-DF2": 1.18, "RPBE": 1.19, "ωB97M-V on a cluster": 1.34}], "agreement": {"margin": 0.03, "all methods but CCSD(T) on a cluster and RPBE and ωB97M-V on a cluster": {"on_each_member's_sign": {"agree": 2, "disagree": 0}, "on_each_pair's_order": {"agree": 1, "disagree": 0}}, "all methods": {"on_each_member's_sign": {"agree": 2, "disagree": 0}, "on_each_pair's_order": {"agree": 1, "disagree": 0}}, "HSE06-D3(BJ) against r²SCAN+rVV10": {"on_each_member's_sign": {"agree": 2, "disagree": 0}, "on_each_pair's_order": {"agree": 1, "disagree": 0}, "mean_difference": 0.06, "mean_absolute_difference_as_percent_of_the_mean_size": 4.8, "mean_absolute_difference_in_changes_between_members_as_percent_of_their_mean_size": 250.0}, "rev-vdW-DF2 against r²SCAN+rVV10": {"on_each_member's_sign": {"agree": 2, "disagree": 0}, "on_each_pair's_order": {"agree": 1, "disagree": 0}, "mean_difference": -0.045, "mean_absolute_difference_as_percent_of_the_mean_size": 3.6, "mean_absolute_difference_in_changes_between_members_as_percent_of_their_mean_size": 25.0}, "CCSD(T) on a cluster against r²SCAN+rVV10": {"on_each_member's_sign": {"agree": 2, "disagree": 0}, "on_each_pair's_order": {"agree": 1, "disagree": 0}, "mean_difference": 0.175, "mean_absolute_difference_as_percent_of_the_mean_size": 14.0, "mean_absolute_difference_in_changes_between_members_as_percent_of_their_mean_size": 275.0}, "RPBE against r²SCAN+rVV10": {"on_each_member's_sign": {"agree": 2, "disagree": 0}, "on_each_pair's_order": {"agree": 1, "disagree": 0}, "mean_difference": 0.17, "mean_absolute_difference_as_percent_of_the_mean_size": 16.8, "mean_absolute_difference_in_changes_between_members_as_percent_of_their_mean_size": 1050.0}, "ωB97M-V on a cluster against r²SCAN+rVV10": {"on_each_member's_sign": {"agree": 2, "disagree": 0}, "on_each_pair's_order": {"agree": 1, "disagree": 0}, "mean_difference": 0.115, "mean_absolute_difference_as_percent_of_the_mean_size": 9.2, "mean_absolute_difference_in_changes_between_members_as_percent_of_their_mean_size": 25.0}}}, {"quantity": "the largest rise on the whole way from the reactants to the products, any desorption included, in eV", "methods_and_checks": ["Plane-wave PAW DFT on slabs in VASP 6.6.1, with no zero-point terms. A learned potential proposed the structures, r²SCAN+rVV10 converged them, and any other method is a single point on those. Where 17 saddles from the same search were set against experiments, mostly for small molecules on silicon and metals, r²SCAN+rVV10's energy from the gas was off by 0.38 eV on average (70% of their mean size), and too low in 16. Against seven measured activation energies of eliminations from silanes, halodisilanes and germanes in the gas, r²SCAN+rVV10 with zero-point terms was off by 0.18 eV on average (8%), and missed our mark on the changes between like reactions (0.28 eV off, or about 100% of their mean size). On those molecules ωB97M-V (7%) and CCSD(T) (5%) met our marks. The highest step of one atom's removal didn't predict the measured activation energies of eight whole etches of Si and SiO₂, and missed our mark. Three of those, all by halogens or their atoms, had a stage for which no path to a stable product was found, and the other five were off by 0.8 eV on average (about 80%). These checks, and any counts of repeated searches, are from calculations in our DFT code, another code. The quickest 26 of 28 steps that were searched afresh in both codes had the same sort of outcome, though in one a search found only a part of the path. Their r²SCAN+rVV10 barriers and other energies differed by a mean 0.018 eV (under 2%), and by at most 0.05 eV but for two reaction energies (0.13 and 0.28 eV), whose searches probably found different products. The other 2 weren't compared. RPBE has no dispersion term, so can put a state that dispersion binds, as it does a large adsorbed molecule, far too high. The methods' agreement is therefore also counted without it. A value “on a cluster” is a hybrid's on the slab, corrected to the named method on a cluster that is cut from it, and so isn't independent of that hybrid's."], "members": [{"member": "0, (*O)₂SiF₂, bond to *O (a back bond)", "note": "Its own record lists a doubt.", "r²SCAN+rVV10": 1.27, "CCSD(T) on a cluster": 1.5, "HSE06-D3(BJ)": 1.38, "rev-vdW-DF2": 1.23, "RPBE": 1.65, "ωB97M-V on a cluster": 1.39}, {"member": "1, (*O)SiF₃, bond to *O (a back bond)", "r²SCAN+rVV10": 1.23, "CCSD(T) on a cluster": 1.35, "HSE06-D3(BJ)": 1.24, "rev-vdW-DF2": 1.18, "RPBE": 1.57, "ωB97M-V on a cluster": 1.34}], "agreement": {"margin": 0.03, "all methods but CCSD(T) on a cluster and RPBE and ωB97M-V on a cluster": {"on_each_member's_sign": {"agree": 2, "disagree": 0}, "on_each_pair's_order": {"agree": 1, "disagree": 0}}, "all methods": {"on_each_member's_sign": {"agree": 2, "disagree": 0}, "on_each_pair's_order": {"agree": 1, "disagree": 0}}, "HSE06-D3(BJ) against r²SCAN+rVV10": {"on_each_member's_sign": {"agree": 2, "disagree": 0}, "on_each_pair's_order": {"agree": 1, "disagree": 0}, "mean_difference": 0.06, "mean_absolute_difference_as_percent_of_the_mean_size": 4.8, "mean_absolute_difference_in_changes_between_members_as_percent_of_their_mean_size": 250.0}, "rev-vdW-DF2 against r²SCAN+rVV10": {"on_each_member's_sign": {"agree": 2, "disagree": 0}, "on_each_pair's_order": {"agree": 1, "disagree": 0}, "mean_difference": -0.045, "mean_absolute_difference_as_percent_of_the_mean_size": 3.6, "mean_absolute_difference_in_changes_between_members_as_percent_of_their_mean_size": 25.0}, "CCSD(T) on a cluster against r²SCAN+rVV10": {"on_each_member's_sign": {"agree": 2, "disagree": 0}, "on_each_pair's_order": {"agree": 1, "disagree": 0}, "mean_difference": 0.175, "mean_absolute_difference_as_percent_of_the_mean_size": 14.0, "mean_absolute_difference_in_changes_between_members_as_percent_of_their_mean_size": 275.0}, "RPBE against r²SCAN+rVV10": {"on_each_member's_sign": {"agree": 2, "disagree": 0}, "on_each_pair's_order": {"agree": 1, "disagree": 0}, "mean_difference": 0.36, "mean_absolute_difference_as_percent_of_the_mean_size": 28.8, "mean_absolute_difference_in_changes_between_members_as_percent_of_their_mean_size": 100.0}, "ωB97M-V on a cluster against r²SCAN+rVV10": {"on_each_member's_sign": {"agree": 2, "disagree": 0}, "on_each_pair's_order": {"agree": 1, "disagree": 0}, "mean_difference": 0.115, "mean_absolute_difference_as_percent_of_the_mean_size": 9.2, "mean_absolute_difference_in_changes_between_members_as_percent_of_their_mean_size": 25.0}}}, {"quantity": "the saddle's energy from the gas, in eV", "methods_and_checks": ["Plane-wave PAW DFT on slabs in VASP 6.6.1, with no zero-point terms. A learned potential proposed the structures, r²SCAN+rVV10 converged them, and any other method is a single point on those. Where 17 saddles from the same search were set against experiments, mostly for small molecules on silicon and metals, r²SCAN+rVV10's energy from the gas was off by 0.38 eV on average (70% of their mean size), and too low in 16. Against seven measured activation energies of eliminations from silanes, halodisilanes and germanes in the gas, r²SCAN+rVV10 with zero-point terms was off by 0.18 eV on average (8%), and missed our mark on the changes between like reactions (0.28 eV off, or about 100% of their mean size). On those molecules ωB97M-V (7%) and CCSD(T) (5%) met our marks. The highest step of one atom's removal didn't predict the measured activation energies of eight whole etches of Si and SiO₂, and missed our mark. Three of those, all by halogens or their atoms, had a stage for which no path to a stable product was found, and the other five were off by 0.8 eV on average (about 80%). These checks, and any counts of repeated searches, are from calculations in our DFT code, another code. The quickest 26 of 28 steps that were searched afresh in both codes had the same sort of outcome, though in one a search found only a part of the path. Their r²SCAN+rVV10 barriers and other energies differed by a mean 0.018 eV (under 2%), and by at most 0.05 eV but for two reaction energies (0.13 and 0.28 eV), whose searches probably found different products. The other 2 weren't compared. RPBE has no dispersion term, so can put a state that dispersion binds, as it does a large adsorbed molecule, far too high. The methods' agreement is therefore also counted without it. A value “on a cluster” is a hybrid's on the slab, corrected to the named method on a cluster that is cut from it, and so isn't independent of that hybrid's."], "members": [{"member": "0, (*O)₂SiF₂, bond to *O (a back bond)", "note": "Its own record lists a doubt.", "r²SCAN+rVV10": 0.43, "CCSD(T) on a cluster": 0.72, "HSE06-D3(BJ)": 0.61, "rev-vdW-DF2": 0.45, "RPBE": 1.34, "ωB97M-V on a cluster": 0.62}, {"member": "1, (*O)SiF₃, bond to *O (a back bond)", "r²SCAN+rVV10": 0.54, "CCSD(T) on a cluster": 0.79, "HSE06-D3(BJ)": 0.68, "rev-vdW-DF2": 0.59, "RPBE": 1.57, "ωB97M-V on a cluster": 0.68}], "agreement": {"margin": 0.03, "all methods but CCSD(T) on a cluster and RPBE and ωB97M-V on a cluster": {"on_each_member's_sign": {"agree": 2, "disagree": 0}, "on_each_pair's_order": {"agree": 1, "disagree": 0}}, "all methods": {"on_each_member's_sign": {"agree": 2, "disagree": 0}, "on_each_pair's_order": {"agree": 1, "disagree": 0}}, "HSE06-D3(BJ) against r²SCAN+rVV10": {"on_each_member's_sign": {"agree": 2, "disagree": 0}, "on_each_pair's_order": {"agree": 1, "disagree": 0}, "mean_difference": 0.16, "mean_absolute_difference_as_percent_of_the_mean_size": 33.0, "mean_absolute_difference_in_changes_between_members_as_percent_of_their_mean_size": 36.4}, "rev-vdW-DF2 against r²SCAN+rVV10": {"on_each_member's_sign": {"agree": 2, "disagree": 0}, "on_each_pair's_order": {"agree": 1, "disagree": 0}, "mean_difference": 0.035, "mean_absolute_difference_as_percent_of_the_mean_size": 7.2, "mean_absolute_difference_in_changes_between_members_as_percent_of_their_mean_size": 27.3}, "CCSD(T) on a cluster against r²SCAN+rVV10": {"on_each_member's_sign": {"agree": 2, "disagree": 0}, "on_each_pair's_order": {"agree": 1, "disagree": 0}, "mean_difference": 0.27, "mean_absolute_difference_as_percent_of_the_mean_size": 55.7, "mean_absolute_difference_in_changes_between_members_as_percent_of_their_mean_size": 36.4}, "RPBE against r²SCAN+rVV10": {"on_each_member's_sign": {"agree": 2, "disagree": 0}, "on_each_pair's_order": {"agree": 1, "disagree": 0}, "mean_difference": 0.97, "mean_absolute_difference_as_percent_of_the_mean_size": 200.0, "mean_absolute_difference_in_changes_between_members_as_percent_of_their_mean_size": 109.1}, "ωB97M-V on a cluster against r²SCAN+rVV10": {"on_each_member's_sign": {"agree": 2, "disagree": 0}, "on_each_pair's_order": {"agree": 1, "disagree": 0}, "mean_difference": 0.165, "mean_absolute_difference_as_percent_of_the_mean_size": 34.0, "mean_absolute_difference_in_changes_between_members_as_percent_of_their_mean_size": 45.5}}}, {"quantity": "the adsorption energy, in eV", "methods_and_checks": ["Plane-wave PAW DFT on slabs in VASP 6.6.1, with no zero-point terms. A learned potential proposed the structures, r²SCAN+rVV10 converged them, and any other method is a single point on those. Where 17 saddles from the same search were set against experiments, mostly for small molecules on silicon and metals, r²SCAN+rVV10's energy from the gas was off by 0.38 eV on average (70% of their mean size), and too low in 16. Against seven measured activation energies of eliminations from silanes, halodisilanes and germanes in the gas, r²SCAN+rVV10 with zero-point terms was off by 0.18 eV on average (8%), and missed our mark on the changes between like reactions (0.28 eV off, or about 100% of their mean size). On those molecules ωB97M-V (7%) and CCSD(T) (5%) met our marks. The highest step of one atom's removal didn't predict the measured activation energies of eight whole etches of Si and SiO₂, and missed our mark. Three of those, all by halogens or their atoms, had a stage for which no path to a stable product was found, and the other five were off by 0.8 eV on average (about 80%). These checks, and any counts of repeated searches, are from calculations in our DFT code, another code. The quickest 26 of 28 steps that were searched afresh in both codes had the same sort of outcome, though in one a search found only a part of the path. Their r²SCAN+rVV10 barriers and other energies differed by a mean 0.018 eV (under 2%), and by at most 0.05 eV but for two reaction energies (0.13 and 0.28 eV), whose searches probably found different products. The other 2 weren't compared. RPBE has no dispersion term, so can put a state that dispersion binds, as it does a large adsorbed molecule, far too high. The methods' agreement is therefore also counted without it. A value “on a cluster” is a hybrid's on the slab, corrected to the named method on a cluster that is cut from it, and so isn't independent of that hybrid's."], "members": [{"member": "0, (*O)₂SiF₂, bond to *O (a back bond)", "note": "Its own record lists a doubt.", "r²SCAN+rVV10": -0.84, "CCSD(T) on a cluster": -0.78, "HSE06-D3(BJ)": -0.77, "rev-vdW-DF2": -0.78, "RPBE": -0.3, "ωB97M-V on a cluster": -0.78}, {"member": "1, (*O)SiF₃, bond to *O (a back bond)", "r²SCAN+rVV10": -0.69, "CCSD(T) on a cluster": -0.56, "HSE06-D3(BJ)": -0.56, "rev-vdW-DF2": -0.58, "RPBE": 0.38, "ωB97M-V on a cluster": -0.66}], "agreement": {"margin": 0.03, "all methods but CCSD(T) on a cluster and RPBE and ωB97M-V on a cluster": {"on_each_member's_sign": {"agree": 2, "disagree": 0}, "on_each_pair's_order": {"agree": 1, "disagree": 0}}, "all methods": {"on_each_member's_sign": {"agree": 1, "disagree": 1}, "on_each_pair's_order": {"agree": 1, "disagree": 0}}, "HSE06-D3(BJ) against r²SCAN+rVV10": {"on_each_member's_sign": {"agree": 2, "disagree": 0}, "on_each_pair's_order": {"agree": 1, "disagree": 0}, "mean_difference": 0.1, "mean_absolute_difference_as_percent_of_the_mean_size": 13.1, "mean_absolute_difference_in_changes_between_members_as_percent_of_their_mean_size": 40.0}, "rev-vdW-DF2 against r²SCAN+rVV10": {"on_each_member's_sign": {"agree": 2, "disagree": 0}, "on_each_pair's_order": {"agree": 1, "disagree": 0}, "mean_difference": 0.085, "mean_absolute_difference_as_percent_of_the_mean_size": 11.1, "mean_absolute_difference_in_changes_between_members_as_percent_of_their_mean_size": 33.3}, "CCSD(T) on a cluster against r²SCAN+rVV10": {"on_each_member's_sign": {"agree": 2, "disagree": 0}, "on_each_pair's_order": {"agree": 1, "disagree": 0}, "mean_difference": 0.095, "mean_absolute_difference_as_percent_of_the_mean_size": 12.4, "mean_absolute_difference_in_changes_between_members_as_percent_of_their_mean_size": 46.7}, "RPBE against r²SCAN+rVV10": {"on_each_member's_sign": {"agree": 1, "disagree": 1}, "on_each_pair's_order": {"agree": 1, "disagree": 0}, "mean_difference": 0.805, "mean_absolute_difference_as_percent_of_the_mean_size": 105.2, "mean_absolute_difference_in_changes_between_members_as_percent_of_their_mean_size": 353.3}, "ωB97M-V on a cluster against r²SCAN+rVV10": {"on_each_member's_sign": {"agree": 2, "disagree": 0}, "on_each_pair's_order": {"agree": 1, "disagree": 0}, "mean_difference": 0.045, "mean_absolute_difference_as_percent_of_the_mean_size": 5.9, "mean_absolute_difference_in_changes_between_members_as_percent_of_their_mean_size": 20.0}}}, {"quantity": "the reaction energy, in eV", "methods_and_checks": ["Plane-wave PAW DFT on slabs in VASP 6.6.1, with no zero-point terms. A learned potential proposed the structures, r²SCAN+rVV10 converged them, and any other method is a single point on those. Where 17 saddles from the same search were set against experiments, mostly for small molecules on silicon and metals, r²SCAN+rVV10's energy from the gas was off by 0.38 eV on average (70% of their mean size), and too low in 16. Against seven measured activation energies of eliminations from silanes, halodisilanes and germanes in the gas, r²SCAN+rVV10 with zero-point terms was off by 0.18 eV on average (8%), and missed our mark on the changes between like reactions (0.28 eV off, or about 100% of their mean size). On those molecules ωB97M-V (7%) and CCSD(T) (5%) met our marks. The highest step of one atom's removal didn't predict the measured activation energies of eight whole etches of Si and SiO₂, and missed our mark. Three of those, all by halogens or their atoms, had a stage for which no path to a stable product was found, and the other five were off by 0.8 eV on average (about 80%). These checks, and any counts of repeated searches, are from calculations in our DFT code, another code. The quickest 26 of 28 steps that were searched afresh in both codes had the same sort of outcome, though in one a search found only a part of the path. Their r²SCAN+rVV10 barriers and other energies differed by a mean 0.018 eV (under 2%), and by at most 0.05 eV but for two reaction energies (0.13 and 0.28 eV), whose searches probably found different products. The other 2 weren't compared. RPBE has no dispersion term, so can put a state that dispersion binds, as it does a large adsorbed molecule, far too high. The methods' agreement is therefore also counted without it. A value “on a cluster” is a hybrid's on the slab, corrected to the named method on a cluster that is cut from it, and so isn't independent of that hybrid's."], "members": [{"member": "0, (*O)₂SiF₂, bond to *O (a back bond)", "note": "Its own record lists a doubt.", "r²SCAN+rVV10": -0.32, "CCSD(T) on a cluster": -0.17, "HSE06-D3(BJ)": -0.18, "rev-vdW-DF2": -0.24, "RPBE": 0.47, "ωB97M-V on a cluster": -0.24}, {"member": "1, (*O)SiF₃, bond to *O (a back bond)", "note": "It's to the lowest product found. The path's own is +0.35 eV in r²SCAN+rVV10.", "r²SCAN+rVV10": 0.12, "HSE06-D3(BJ)": 0.05, "rev-vdW-DF2": -0.05, "RPBE": -0.71}], "agreement": {"margin": 0.03, "all methods but CCSD(T) on a cluster and RPBE and ωB97M-V on a cluster": {"on_each_member's_sign": {"agree": 1, "disagree": 1}, "on_each_pair's_order": {"agree": 1, "disagree": 0}}, "all methods": {"on_each_member's_sign": {"agree": 0, "disagree": 2}, "on_each_pair's_order": {"agree": 0, "disagree": 1}}, "HSE06-D3(BJ) against r²SCAN+rVV10": {"on_each_member's_sign": {"agree": 2, "disagree": 0}, "on_each_pair's_order": {"agree": 1, "disagree": 0}, "mean_difference": 0.035, "mean_absolute_difference_as_percent_of_the_mean_size": 47.7, "mean_absolute_difference_in_changes_between_members_as_percent_of_their_mean_size": 47.7}, "rev-vdW-DF2 against r²SCAN+rVV10": {"on_each_member's_sign": {"agree": 1, "disagree": 1}, "on_each_pair's_order": {"agree": 1, "disagree": 0}, "mean_difference": -0.045, "mean_absolute_difference_as_percent_of_the_mean_size": 56.8, "mean_absolute_difference_in_changes_between_members_as_percent_of_their_mean_size": 56.8}, "RPBE against r²SCAN+rVV10": {"on_each_member's_sign": {"agree": 0, "disagree": 2}, "on_each_pair's_order": {"agree": 0, "disagree": 1}, "mean_difference": -0.02, "mean_absolute_difference_as_percent_of_the_mean_size": 368.2, "mean_absolute_difference_in_changes_between_members_as_percent_of_their_mean_size": 368.2}}}]}